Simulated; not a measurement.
{"molecule": "AlH3(NEtMe2)", "what": "How (ethyldimethylamine)trihydridoaluminium (DMEAA) ionises, takes up an electron and breaks into ions, in the gas", "formula": "C4H14AlN", "ligands": {"NEtMe2": "ethyldimethylamine"}, "about": "Each species is calculated as one molecule in vacuum, in its lowest form found. Molecules are chosen to fill series, and some have never been made.", "series": ["The ions of AlH3L (L neutral), in the gas", "The ions of AlHₙ(NEtMe2), in the gas", "Ions by the loss of H from AlH3L (L neutral), in the gas", "Ions by the loss of H from AlHₙ(NEtMe2), in the gas", "Ions by the loss of L from AlH3L (L neutral), in the gas", "Ions by the loss of NEtMe2 from AlHₙ(NEtMe2), in the gas"], "method": {"program": "PySCF 2.15.1, with density fitting. Our own code converges most of its orbitals, by direct minimisation, moves the atoms, and does some of its sums in a faster order.", "structures": "Relaxed in ωB97X-D3(BJ) and def2-TZVP (def2-SVP on C and H past 12 atoms), with core potentials beyond Kr, and with diffuse s and p functions for an anion. Differences of its forces gave the harmonic vibrations. Hirshfeld's charges and spins rest on spherical, spin-restricted Hartree–Fock atoms in their ground configurations, with fractional fillings.", "search": "A neutral's shapes, conformers and spins were searched with the learned potential OrbMol-v2, and then with DFT. Each ion was relaxed in its likely spins, first in def2-SVP, from the neutral's structure, from forms that the potential proposed and, with up to 8 atoms, from stretched and bent ones. It's the lowest form that any start reached, even if its bonds changed. Other isomers weren't searched for, and may lie lower. For AlH3⁺, a low form with other bonds that the search had passed over was then tried in ωB97M-V. Whatever its spin, such a further form is given only if, with the shared terms, it's over 0.05 eV below the first in ωB97M-V, and below it in another functional too.", "energies": "Differences of single points on those structures, with all electrons and scalar relativity (X2C), in x2c-TZVPPall with diffuse s, p and d functions (on H, x2c-TZVPall with a diffuse s). Each electronic state is the lowest found in ωB97X-D3(BJ), and the other methods start from it. Open shells are unrestricted, and so is a singlet where that was found to lower it. The main method is ωB97M-V, whose VV10 term is added after convergence, and B2GP-PLYP is a double hybrid. Each species has the spin that is lowest in ωB97M-V, unless all three other functionals put another lower. PBE0, and r²SCAN more so, tend to spread a hole or an extra electron too widely, which makes such ions too stable. An anion counts only if it holds its electron, in ωB97M-V and at its own structure, since the energy of one that doesn't depends on the basis.", "CCSD(T)": "On BHandHLYP's determinant of the same state, in x2c-QZVPPall with diffuse s to f functions (on H, x2c-TZVPPall with diffuse s and p). The empty orbitals are cut to the natural ones with fillings over about 10⁻⁴, and MP2 adds the rest. The valence is correlated, with the outer core of groups 1 to 12 and the filled d shell of groups 13 and 14. It isn't extrapolated to a complete basis.", "shared_terms": "Every method's value includes the same spin–orbit shift, from two-component X2C with Boettger's screening, in a split-valence basis, with 30% exact and 70% non-collinear Slater exchange, whose spin part is scaled where a transition metal's spin would otherwise change. In tests that scaling itself lowered a state by up to 0.14 eV (2% of an ionisation energy), and which states had it isn't recorded. The shift can also miss much of a degenerate level's lowering, which matters most in small radicals of heavy metals. Adiabatic values and thresholds are for 0 K, with the same unscaled zero-point energies. Vertical ones have none. An affinity is positive where the anion lies below the neutral.", "neutrals_whose_search_was_refined_in_PBE0-D3(BJ)_in_dft": ["AlH3(NEtMe2)", "AlH2(NEtMe2)", "AlH3", "NEtMe2"]}, "checks_against_measurements": ["On 58 measured vertical ionisation energies of main-group molecules (all closed-shell, and mostly halides, hydrides and organics), ωB97M-V is off by a mean of 0.14 eV (1.3%), which passes the limit of 3% that was set beforehand, as do its trends. It had no case like this one, so this counts as unchecked.", "On 34 measured adiabatic ionisation energies of main-group molecules (mostly small hydrides, halides and alkyls, and none of Ga, In, Sn or Zn), ωB97M-V is off by a mean of 0.16 eV (1.6%), which passes the limit of 3% that was set beforehand, as do its trends. It had no case like this one, so this counts as unchecked.", "On 16 measured thresholds of dissociative ionisation (of halomethanes, three hydrides and three carbonyls), ωB97M-V is off by a mean of 0.25 eV (2.1%), which passes the limit of 3% that was set beforehand, as do its trends. It had no case like this one, so this counts as unchecked.", "Vertical affinities and the other thresholds have no check of their own."], "check_of_the_search": "120 of these molecules, of up to 25 atoms, were drawn at random and calculated again from other starts, with twice the search. Of 63 main-group ones, 59 kept their ionisation energies and adiabatic affinity within 0.05 eV (about 0.5% of an ionisation energy), and in 1 a value changed by over 0.2 eV or only one search found the ion. Of 57 with a transition metal, 54 kept their ionisation energies and adiabatic affinity within 0.05 eV (about 0.5% of an ionisation energy), and in none a value changed by over 0.2 eV or only one search found the ion.", "check_in_a_second_code": "Psi4 1.11 repeated ωB97M-V's single points for 56 small molecules drawn at random, from its own first guess and with no search for the electronic state. Of 99 adiabatic ionisation energies and affinities, 88 agree within 0.02 eV (about 0.2% of an ionisation energy, or 1% of an affinity), and 9 differ by over 0.1 eV. In 8 of those Psi4's total energies are the higher, as they would be if it stopped in a higher state. The median difference is 0.3 meV. ", "ionisation": {"vertical_ionisation_energy": {"eV": {"ωB97M-V": 9.67, "PBE0-D3(BJ)": 9.4, "r²SCAN-D4": 9.27, "B2GP-PLYP-D3(BJ)": 9.59, "CCSD(T)": 9.75}, "agreement": "They agree on its sign, and span 0.48 eV (5% of ωB97M-V's).", "of_which_eV": {"spin–orbit": 0.0}}, "adiabatic_ionisation_energy": {"eV": {"ωB97M-V": 8.48, "PBE0-D3(BJ)": 8.28, "r²SCAN-D4": 8.24, "B2GP-PLYP-D3(BJ)": 8.41, "CCSD(T)": 8.55}, "agreement": "They agree on its sign, and span 0.31 eV (4% of ωB97M-V's).", "of_which_eV": {"zero-point": -0.07, "spin–orbit": 0.0}}, "the_ion's_relaxation_from_the_neutral's_structure_in_ωB97M-V_eV": -1.13, "the_orbital_that_is_emptied_in_ωB97M-V": {"percent_on": {"H 1s": 70, "Al 3p": 25}, "rms_radius_Å": 1.8, "without_that_electron_it_is_a": "doublet"}}, "attachment": {"notes": ["At the neutral's structure, AlH3(NEtMe2)⁻ isn't bound in these calculations, so no vertical affinity is given.", "No form of AlH3(NEtMe2)⁻ was found that holds its electron and lies less than 1 eV above AlH3(NEtMe2), in ωB97X-D3(BJ) and without zero-point energy.", "With its dipole of 5.3 D in ωB97M-V, the neutral may hold an electron very weakly at its own structure, farther out than these bases reach."]}, "breaking": {"a_threshold_is": "The least energy that an electron has to bring, for two parts at rest in their lowest forms. An ion can appear later than that, since no barrier or rate of breaking is calculated, and attachment happens only at the molecule's resonances, which aren't calculated either. A negative threshold means that the step gives out energy. To break a bond into neutrals or an ion pair, an electron usually has to excite the molecule first, which can take several eV more than the energy given. Only the breaks that are listed were calculated, and another, such as one within a ligand or the loss of H2 or HX, may need less.", "breaks": [{"parts": [{"species": "AlH2(NEtMe2)", "name": "(ethyldimethylamine)dihydridoaluminium", "spins": {"AlH2(NEtMe2)": "doublet", "AlH2(NEtMe2)⁺": "singlet", "AlH2(NEtMe2)⁻": "singlet"}, "in_ωB97M-V_eV": {"adiabatic ionisation energy": 4.89, "adiabatic electron affinity": 0.4}, "notes": ["In ωB97M-V the form found of AlH2(NEtMe2)⁻ lies 1.20 eV above AlH(NEtMe)⁻ and CH4, which were calculated separately, so it's at best metastable, and a loose complex of those would be lower."]}, {"species": "H", "name": "hydrogen atom", "spins": {"H": "doublet", "H⁺": "singlet", "H⁻": "singlet"}, "in_ωB97M-V_eV": {"adiabatic ionisation energy": 13.45, "adiabatic electron affinity": 0.76}}], "thresholds": [{"bond dissociation energy at 0 K": "AlH3(NEtMe2) → AlH2(NEtMe2) + H", "eV": {"ωB97M-V": 3.86, "PBE0-D3(BJ)": 3.53, "r²SCAN-D4": 3.56, "B2GP-PLYP-D3(BJ)": 3.69, "CCSD(T)": 3.75}, "agreement": "They agree on its sign, and span 0.33 eV (9% of ωB97M-V's).", "of_which_eV": {"zero-point": -0.22, "spin–orbit": 0.0}}, {"dissociative ionisation": "e⁻ + AlH3(NEtMe2) → AlH2(NEtMe2)⁺ + H + 2 e⁻", "eV": {"ωB97M-V": 8.75, "PBE0-D3(BJ)": 8.66, "r²SCAN-D4": 8.76, "B2GP-PLYP-D3(BJ)": 8.66, "CCSD(T)": 8.82}, "agreement": "They agree on its sign, and span 0.16 eV (2% of ωB97M-V's).", "of_which_eV": {"zero-point": -0.19, "spin–orbit": 0.0}, "dissociation_energy_of_AlH3(NEtMe2)⁺_into_these_in_ωB97M-V_eV": 0.27}, {"dissociative ionisation": "e⁻ + AlH3(NEtMe2) → AlH2(NEtMe2) + H⁺ + 2 e⁻", "eV": {"ωB97M-V": 17.31, "PBE0-D3(BJ)": 17.17, "r²SCAN-D4": 17.16, "B2GP-PLYP-D3(BJ)": 17.26, "CCSD(T)": 17.35}, "agreement": "They agree on its sign, and span 0.19 eV (1% of ωB97M-V's).", "of_which_eV": {"zero-point": -0.22, "spin–orbit": 0.0}, "dissociation_energy_of_AlH3(NEtMe2)⁺_into_these_in_ωB97M-V_eV": 8.84}, {"dissociative attachment": "e⁻ + AlH3(NEtMe2) → AlH2(NEtMe2)⁻ + H", "eV": {"ωB97M-V": 3.46, "PBE0-D3(BJ)": 3.32, "r²SCAN-D4": 3.41, "B2GP-PLYP-D3(BJ)": 3.55, "CCSD(T)": 3.47}, "agreement": "They agree on its sign, and span 0.23 eV (7% of ωB97M-V's).", "of_which_eV": {"zero-point": -0.33, "spin–orbit": 0.0}}, {"dissociative attachment": "e⁻ + AlH3(NEtMe2) → AlH2(NEtMe2) + H⁻", "eV": {"ωB97M-V": 3.1, "PBE0-D3(BJ)": 2.95, "r²SCAN-D4": 2.88, "B2GP-PLYP-D3(BJ)": 3.18, "CCSD(T)": 3.03}, "agreement": "They agree on its sign, and span 0.30 eV (10% of ωB97M-V's).", "of_which_eV": {"zero-point": -0.22, "spin–orbit": 0.0}}, {"ion pair": "e⁻ + AlH3(NEtMe2) → AlH2(NEtMe2)⁺ + H⁻ + e⁻", "eV": {"ωB97M-V": 7.99, "PBE0-D3(BJ)": 8.07, "r²SCAN-D4": 8.08, "B2GP-PLYP-D3(BJ)": 8.16, "CCSD(T)": 8.09}, "agreement": "They agree on its sign, and span 0.17 eV (2% of ωB97M-V's).", "of_which_eV": {"zero-point": -0.19, "spin–orbit": 0.0}}]}, {"parts": [{"species": "AlH3", "name": "aluminium trihydride", "spins": {"AlH3": "singlet", "AlH3⁺": "doublet", "AlH3⁻": "doublet"}, "in_ωB97M-V_eV": {"adiabatic ionisation energy": 10.37, "adiabatic electron affinity": 0.25}}, {"species": "NEtMe2", "name": "ethyldimethylamine", "spins": {"NEtMe2": "singlet", "NEtMe2⁺": "doublet"}, "in_ωB97M-V_eV": {"adiabatic ionisation energy": 7.6}, "notes": ["No form of NEtMe2⁻ was found that holds its electron and lies less than 1 eV above NEtMe2, in ωB97X-D3(BJ) and without zero-point energy."]}], "thresholds": [{"bond dissociation energy at 0 K": "AlH3(NEtMe2) → AlH3 + NEtMe2", "eV": {"ωB97M-V": 1.34, "PBE0-D3(BJ)": 1.35, "r²SCAN-D4": 1.37, "B2GP-PLYP-D3(BJ)": 1.35, "CCSD(T)": 1.38}, "agreement": "They agree on its sign, and span 0.04 eV (3% of ωB97M-V's).", "of_which_eV": {"zero-point": -0.15, "spin–orbit": 0.0}}, {"dissociative ionisation": "e⁻ + AlH3(NEtMe2) → AlH3⁺ + NEtMe2 + 2 e⁻", "eV": {"ωB97M-V": 11.71, "PBE0-D3(BJ)": 11.57, "r²SCAN-D4": 11.54, "B2GP-PLYP-D3(BJ)": 11.67, "CCSD(T)": 11.84}, "agreement": "They agree on its sign, and span 0.30 eV (3% of ωB97M-V's).", "of_which_eV": {"zero-point": -0.24, "spin–orbit": 0.0}, "dissociation_energy_of_AlH3(NEtMe2)⁺_into_these_in_ωB97M-V_eV": 3.24}, {"dissociative ionisation": "e⁻ + AlH3(NEtMe2) → AlH3 + NEtMe2⁺ + 2 e⁻", "eV": {"ωB97M-V": 8.94, "PBE0-D3(BJ)": 8.78, "r²SCAN-D4": 8.71, "B2GP-PLYP-D3(BJ)": 8.92, "CCSD(T)": 9.07}, "agreement": "They agree on its sign, and span 0.36 eV (4% of ωB97M-V's).", "of_which_eV": {"zero-point": -0.18, "spin–orbit": 0.0}, "dissociation_energy_of_AlH3(NEtMe2)⁺_into_these_in_ωB97M-V_eV": 0.46}, {"dissociative attachment": "e⁻ + AlH3(NEtMe2) → AlH3⁻ + NEtMe2", "eV": {"ωB97M-V": 1.08, "PBE0-D3(BJ)": 0.86, "r²SCAN-D4": 0.81, "B2GP-PLYP-D3(BJ)": 1.08, "CCSD(T)": 1.01}, "agreement": "They agree on its sign, and span 0.27 eV (25% of ωB97M-V's).", "of_which_eV": {"zero-point": -0.21, "spin–orbit": 0.0}}, {"ion pair": "e⁻ + AlH3(NEtMe2) → AlH3⁻ + NEtMe2⁺ + e⁻", "eV": {"ωB97M-V": 8.68, "PBE0-D3(BJ)": 8.29, "r²SCAN-D4": 8.14, "B2GP-PLYP-D3(BJ)": 8.64, "CCSD(T)": 8.7}, "agreement": "They agree on its sign, and span 0.56 eV (6% of ωB97M-V's).", "of_which_eV": {"zero-point": -0.24, "spin–orbit": 0.0}}]}], "notes": ["In ωB97M-V the lowest dissociative ionisation here is e⁻ + AlH3(NEtMe2) → AlH2(NEtMe2)⁺ + H + 2 e⁻, at 8.75 eV. Another is lower in r²SCAN-D4.", "In ωB97M-V the lowest dissociative attachment here is e⁻ + AlH3(NEtMe2) → AlH3⁻ + NEtMe2, at 1.08 eV. It's the lowest in the other methods too."]}, "structures": [{"species": "AlH3(NEtMe2)", "spin": "singlet", "in_ωB97X-D3(BJ)": {"parts": [{"part": "Al", "count": 1, "Hirshfeld_charge_e": 0.25}, {"part": "H", "count": 3, "distances_Å": {"Al–H": 1.606}, "Hirshfeld_charge_e": -0.2}, {"part": "NEtMe2", "count": 1, "distances_Å": {"Al–N": 2.052}, "Hirshfeld_charge_e": 0.34}], "angles_degrees": {"H–Al–H": [115, 117], "H–Al–N": [99, 100, 104]}, "zero_point_energy_eV": 4.735, "atoms_Å": "Al 0.000 0.000 0.000; H -0.693 -0.589 -1.324; H -0.238 1.557 0.319; H 0.051 -1.002 1.251; C 2.877 0.435 1.687; C 2.799 0.910 0.244; N 1.947 0.072 -0.644; C 2.458 -1.308 -0.753; C 1.921 0.696 -1.984; H 3.460 1.165 2.268; H 3.377 -0.540 1.782; H 1.878 0.357 2.138; H 2.369 1.922 0.213; H 3.811 0.962 -0.201; H 2.419 -1.799 0.226; H 1.813 -1.868 -1.444; H 3.494 -1.313 -1.134; H 1.304 0.087 -2.656; H 2.944 0.783 -2.389; H 1.472 1.696 -1.906"}}, {"species": "AlH3(NEtMe2)⁺", "spin": "doublet", "⟨S²⟩_in_ωB97M-V": 0.75, "starts_relaxed": {"by the learned potential": 24, "by DFT": 3}, "in_ωB97X-D3(BJ)": {"parts": [{"part": "Al", "count": 1, "Hirshfeld_charge_e": 0.51, "Hirshfeld_spin": 0.3}, {"part": "H", "count": 1, "distances_Å": {"Al–H": 1.683}, "Hirshfeld_charge_e": 0.0, "Hirshfeld_spin": 0.33}, {"part": "H", "count": 1, "distances_Å": {"Al–H": 1.556}, "Hirshfeld_charge_e": -0.12, "Hirshfeld_spin": 0.0}, {"part": "H", "count": 1, "distances_Å": {"Al–H": 1.671}, "Hirshfeld_charge_e": 0.0, "Hirshfeld_spin": 0.32}, {"part": "NEtMe2", "count": 1, "distances_Å": {"Al–N": 1.936}, "Hirshfeld_charge_e": 0.61, "Hirshfeld_spin": 0.04}], "angles_degrees": {"H–Al–H": [54, 127, 130], "H–Al–N": [106, 110, 115]}, "zero_point_energy_eV": 4.664, "atoms_Å": "Al 0.000 0.000 0.000; H -0.876 -1.308 -0.596; H -0.487 1.470 0.156; H -0.446 -1.367 0.851; C 2.458 0.345 1.690; C 2.679 0.645 0.216; N 1.804 -0.193 -0.676; C 2.241 -1.617 -0.686; C 1.839 0.347 -2.068; H 3.069 1.028 2.297; H 2.734 -0.682 1.968; H 1.411 0.525 2.007; H 2.433 1.696 0.002; H 3.727 0.480 -0.080; H 2.192 -2.037 0.326; H 1.578 -2.196 -1.343; H 3.273 -1.685 -1.061; H 1.204 -0.272 -2.718; H 2.870 0.328 -2.450; H 1.472 1.383 -2.072"}}], "run_times": ["ωB97X-D3(BJ) relaxations of a neutral species, with its vibrations, and its single points in four functionals and with spin–orbit coupling, and its ions at that structure, its Hartree–Fock orbitals and its dipole in small fields, in PySCF, 2 runs (19 to 20 atoms): 641 to 749 s each on 8 vCPUs (AMD EPYC).", "CCSD(T) in a quadruple-zeta basis, in PySCF, 8 runs (19 to 20 atoms): 270 to 2,144 s each on 16 vCPUs (AMD EPYC).", "search over the ions' shapes, conformers and spins, with the learned potential OrbMol-v2, 4 runs (4 to 20 atoms): 18 to 183 s each on 4 vCPUs (AMD EPYC).", "ωB97X-D3(BJ) relaxations of a cation, with its vibrations, and its single points in four functionals and with spin–orbit coupling, in PySCF, 2 runs (19 to 20 atoms): 561 to 580 s each on 8 vCPUs (AMD EPYC, Intel Xeon).", "ωB97X-D3(BJ) relaxations of an anion, in PySCF (20 atoms): 391 s on 8 vCPUs (Intel Xeon).", "ωB97X-D3(BJ) relaxations of an anion, with its vibrations, and its single points in four functionals and with spin–orbit coupling, in PySCF (19 atoms): 966 s on 8 vCPUs (AMD EPYC).", "ωB97X-D3(BJ) relaxations of a neutral species, with its vibrations, and its single points in four functionals and with spin–orbit coupling, and its ions at that structure, its Hartree–Fock orbitals and its dipole in small fields, in PySCF, 3 runs (1 to 16 atoms): 6 to 412 s each on 4 vCPUs (AMD EPYC).", "CCSD(T) in a quadruple-zeta basis, in PySCF, 6 runs (1 to 4 atoms): 4 to 18 s each on 4 vCPUs (AMD EPYC).", "ωB97X-D3(BJ) relaxations of a cation, with its vibrations, and its single points in four functionals and with spin–orbit coupling, in PySCF, 4 runs (1 to 16 atoms): 4 to 673 s each on 4 vCPUs (AMD EPYC).", "ωB97X-D3(BJ) relaxations of an anion, with its vibrations, and its single points in four functionals and with spin–orbit coupling, in PySCF, 2 runs (1 to 4 atoms): 4 to 46 s each on 4 vCPUs (AMD EPYC).", "CCSD(T) in a quadruple-zeta basis, in PySCF, 3 runs (16 atoms): 256 to 873 s each on 8 vCPUs (AMD EPYC, Intel Xeon).", "ωB97X-D3(BJ) relaxations of an anion, in PySCF (16 atoms): 121 s on 4 vCPUs (AMD EPYC)."]}